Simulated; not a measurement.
{"formula": "K2RaIrO4", "space_group": "I-4m2", "property": "Mössbauer parameters", "of": {"nucleus": "193Ir"}, "method": {"name": "r²SCAN", "program": "dft", "known_error": "These runs use the DFT code's usual PAW data, as the ground state did."}, "notes": ["The hyperfine field rests on the calculated magnetic order, leaves out its orbital and dipolar parts, which can be as large, and isn't given as a value. It has hardly been tested at this nucleus, and may be several times off.", "Spin–orbit coupling is left out, which can move the gradients at and beside Ir. In our tests it moved some heavy elements' by next to nothing, and Bi's in Bi₂Se₃ by over half.", "The gradients are those of the magnetic state, whose order, uneven filling of the orbitals or slight distortion can give a site a gradient or an asymmetry that the structure's symmetry forbids.", "The gradient at Ir depends on how its open d shell is filled, which spin–orbit coupling, left out here, can change. In our tests on four salts of Fe with nearly degenerate d orbitals, the splittings were mostly 1.6 to 3 times too large.", "The remaining notes are on the crystal's structure and ground state.", "Nearly all the compounds of Ra from which the hull is built are copies of like elements' compounds, so a missing competing phase is likelier than usual.", "With spin–orbit coupling a gap in r²SCAN is usually too narrow, so it needn't be nearer the real one than the gap without.", "The magnetic orders were compared without spin–orbit coupling, which is strong on Ir, and can change which is lowest.", "r²SCAN can choose the wrong magnetic order, or give one to a crystal that really has none."], "caution": "The crystal's structure or ground state is in some doubt; see the notes after the results.", "values": {"sites": {"Ir": {"isomer_shift_mm_per_s": 1.86, "quadrupole_splitting_mm_per_s": 8.6, "Vzz_1e21_V_per_m2": 55.8, "asymmetry": 0, "Vzz_axis": "along c", "contact_hyperfine_field_T": null}}}, "structure": {"cell": {"a": 6.361, "c": 7.219}, "sites": [["K", "2a", 0, 0, 0], ["K", "2c", 0, 0.5, 0.25], ["Ra", "2b", 0, 0, 0.5], ["Ir", "2d", 0, 0.5, 0.75], ["O", "8h", 0.288, 0.788, 0.25]], "relaxed_in": "r²SCAN", "starting_structure": "a guess, made by putting other elements into another crystal's structure, with its cell estimated from like compounds, by learned potentials and a fit to DFT's volumes"}, "ground_state": {"method": "r²SCAN", "program": "dft", "energy_above_hull_meV_per_atom": 0, "magnetic_order": "antiferromagnetic"}, "notes_on_the_results": {"notes": ["The parameters are for atoms at rest. Velocities are for the γ ray of 73 keV. The splitting has the sign of eQVzz, for the ground level's tabulated quadrupole moment Q of +751 mb (Stone, IAEA, INDC(NDS)-0833, 2021).", "At Ir the calculation gives a contact hyperfine field of size 81.4 T.", "By Löwdin's projections in the DFT code, Ir's d orbitals hold 6.97 electrons, and dxy + dx²−y² − (dxz + dyz)/2 − dz² is −0.74, with z along the axis of Vzz. These counts move charge from anions to cations, so they compare only between sites with like neighbours, and to about 0.03 electron. A positive imbalance makes Vzz more positive, but uneven p orbitals, which aren't counted, often outweigh it.", "The isomer shift is against Ir metal, from the density at the nucleus by a straight line that is fitted to the measured shifts of 7 sites. So few sites make the known error itself unsure, and five of them are complex ions, which we calculated in salts of our own choice.", "The remaining notes are on the crystal's structure and ground state.", "Without a U, the gap in r²SCAN of a compound with moments on an open d shell can be several times too narrow."]}, "run_times": {"this_property": ["r²SCAN single point with electric field gradients (16 atoms, 144 k-points, spin-polarised): 1.8 min on 4 vCPUs (Intel Xeon).", "r²SCAN single point (16 atoms, 144 k-points, spin-polarised): 1.8 min on 4 vCPUs (Intel Xeon).", "Together these used 14 vCPU-minutes."]}}